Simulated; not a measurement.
{"formula": "Hf3TiN4", "space_group": "Pm-3m", "property": "magnetic moments under pressure", "method": {"name": "r²SCAN, from cells of slightly less and more volume with the shape and atoms relaxed, at 0 K", "program": "dft", "known_error": "In our tests of r²SCAN on three strongly magnetic metals, the net moment's fall with pressure was within 12% of the measured one in two of them, but three times too small in YFe₂, and in 29 crystals whose d ln m/d ln V was 1 or more, another meta-GGA found no magnetic order in half, and typically differed by a factor of two in the rest."}, "notes": ["The values leave out spin–orbit coupling."], "caution": "Some of these results are doubtful; see the notes after them.", "values": {"log_moment_slope_with_log_volume": null, "hydrostatic_bulk_modulus_GPa": null}, "structure": {"cell": {"a": 4.469}, "sites": [["Hf", "3c", 0, 0.5, 0.5], ["Ti", "1a", 0, 0, 0], ["N", "1b", 0.5, 0.5, 0.5], ["N", "3d", 0.5, 0, 0]], "relaxed_in": "r²SCAN", "starting_structure": "an ordered model of a disordered alloy, made by putting other elements into a structure from the Materials Project or the Crystallography Open Database and relaxing it with the learned potential PET-OMat"}, "ground_state": {"method": "r²SCAN", "program": "dft", "energy_above_hull_meV_per_atom": 42, "magnetic_order": "antiferromagnetic"}, "notes_on_the_results": {"notes": ["Under pressure no slope is given, since this state's structure is not its own minimum.", "Its elastic constants didn't settle whether the structure is mechanically stable, and these results are for it with its symmetry kept.", "The remaining notes are on the crystal's structure and ground state.", "Only some starts reach its moments, and DFT often gives such a metal moments that the real one lacks, so this one's may not be real.", "Relaxing the crystal in its magnetic order failed or led to another order, so its structure is not its own minimum."]}}